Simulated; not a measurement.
{"series": "Core levels after a step on bare Ir(111): MoO₂Cl₂ loses one Cl after another, the first as it arrives from the gas", "what_changes": "the number of ligands already lost", "about": "These values are gathered from the members' own records, and the series may have further members that aren't given here. A pair of members is compared in the methods that have both. The methods disagree on it if two put it in opposite orders, each by more than any stated margin, and it's otherwise too close to tell if one is within that margin. Signs are counted likewise. A percentage is null where the mean size is within the margin. Agreement between methods doesn't show that they're right.", "quantities": [{"quantity": "Mo 3d5/2 binding energy from the Fermi level, in eV", "methods_and_checks": ["Plane-wave PAW DFT in VASP 6.6.1, as the difference of total energies with and without a core hole, corrected on a surface for the hole's periodic images. Each functional takes the same structure, which r²SCAN+rVV10 in our DFT code relaxed, mostly from a learned potential's proposal. Each element's binding energies are tied to one measured line, so the functionals' agreement on their size shows little, and it's their changes between members that test them. The runs have a frozen core, and on our test molecules r²SCAN's 2p shifts of Al, Si, P and S were on average 6 to 7% larger than all-electron PySCF's, by up to 0.6 eV, and some metals' were off by as large a share or more. A small shift whose initial- and final-state parts nearly cancel can be off by a larger one. A member with unlike atoms of an element gives the sort that its note names. Unless the quantity names an element, that atom can be of another element from one member to the next, as the one that binds comes first. Outside metals each face has its own zero, its vacuum level, so a change of binding energy between faces includes that of their potentials, and spectra wouldn't show it as it stands. Members can differ in their site and coverage, and their own records have the known errors."], "members": [{"member": "0", "note": "3d5/2 of Mo in ClMoO2, bonded to 2 O and Cl, and to Ir of the surface; its sort is unchecked against measurements", "r²SCAN": 229.67, "RPBE": 229.48, "PBEsol": 229.45}, {"member": "1", "note": "3d5/2 of Mo in MoO2, bonded to 2 O, and to 2 Ir of the surface; its sort is unchecked against measurements", "r²SCAN": 229.0, "RPBE": 228.85, "PBEsol": 228.81}], "agreement": {"margin": 0.1, "all methods": {"on_each_member's_sign": {"agree": 2, "disagree": 0}, "on_each_pair's_order": {"agree": 1, "disagree": 0}}, "RPBE against r²SCAN": {"on_each_member's_sign": {"agree": 2, "disagree": 0}, "on_each_pair's_order": {"agree": 1, "disagree": 0}, "mean_difference": -0.17, "mean_absolute_difference_as_percent_of_the_mean_size": 0.1, "mean_absolute_difference_in_changes_between_members_as_percent_of_their_mean_size": 6.0}, "PBEsol against r²SCAN": {"on_each_member's_sign": {"agree": 2, "disagree": 0}, "on_each_pair's_order": {"agree": 1, "disagree": 0}, "mean_difference": -0.205, "mean_absolute_difference_as_percent_of_the_mean_size": 0.1, "mean_absolute_difference_in_changes_between_members_as_percent_of_their_mean_size": 4.5}}}, {"quantity": "Cl 2p3/2 binding energy from the Fermi level, in eV", "methods_and_checks": ["Plane-wave PAW DFT in VASP 6.6.1, as the difference of total energies with and without a core hole, corrected on a surface for the hole's periodic images. Each functional takes the same structure, which r²SCAN+rVV10 in our DFT code relaxed, mostly from a learned potential's proposal. Each element's binding energies are tied to one measured line, so the functionals' agreement on their size shows little, and it's their changes between members that test them. The runs have a frozen core, and on our test molecules r²SCAN's 2p shifts of Al, Si, P and S were on average 6 to 7% larger than all-electron PySCF's, by up to 0.6 eV, and some metals' were off by as large a share or more. A small shift whose initial- and final-state parts nearly cancel can be off by a larger one. A member with unlike atoms of an element gives the sort that its note names. Unless the quantity names an element, that atom can be of another element from one member to the next, as the one that binds comes first. Outside metals each face has its own zero, its vacuum level, so a change of binding energy between faces includes that of their potentials, and spectra wouldn't show it as it stands. Members can differ in their site and coverage, and their own records have the known errors."], "members": [{"member": "0", "note": "2p3/2 of Cl, bonded to 3 Ir of the surface; its sort is unchecked against measurements", "r²SCAN": 198.71, "RPBE": 198.8, "PBEsol": 198.86}, {"member": "1", "note": "2p3/2 of Cl, bonded to 3 Ir of the surface; its sort is unchecked against measurements", "r²SCAN": 198.7, "RPBE": 198.8, "PBEsol": 198.85}], "agreement": {"margin": 0.1, "all methods": {"on_each_member's_sign": {"agree": 2, "disagree": 0}, "on_each_pair's_order": {"agree": 0, "disagree": 0, "too_close_to_tell": 1}}, "RPBE against r²SCAN": {"on_each_member's_sign": {"agree": 2, "disagree": 0}, "on_each_pair's_order": {"agree": 0, "disagree": 0, "too_close_to_tell": 1}, "mean_difference": 0.095, "mean_absolute_difference_as_percent_of_the_mean_size": 0.0, "mean_absolute_difference_in_changes_between_members_as_percent_of_their_mean_size": null}, "PBEsol against r²SCAN": {"on_each_member's_sign": {"agree": 2, "disagree": 0}, "on_each_pair's_order": {"agree": 0, "disagree": 0, "too_close_to_tell": 1}, "mean_difference": 0.15, "mean_absolute_difference_as_percent_of_the_mean_size": 0.1, "mean_absolute_difference_in_changes_between_members_as_percent_of_their_mean_size": null}}}, {"quantity": "O 1s binding energy from the Fermi level, in eV", "methods_and_checks": ["Plane-wave PAW DFT in VASP 6.6.1, as the difference of total energies with and without a core hole, corrected on a surface for the hole's periodic images. Each functional takes the same structure, which r²SCAN+rVV10 in our DFT code relaxed, mostly from a learned potential's proposal. Each element's binding energies are tied to one measured line, so the functionals' agreement on their size shows little, and it's their changes between members that test them. The runs have a frozen core, and on our test molecules r²SCAN's 2p shifts of Al, Si, P and S were on average 6 to 7% larger than all-electron PySCF's, by up to 0.6 eV, and some metals' were off by as large a share or more. A small shift whose initial- and final-state parts nearly cancel can be off by a larger one. A member with unlike atoms of an element gives the sort that its note names. Unless the quantity names an element, that atom can be of another element from one member to the next, as the one that binds comes first. Outside metals each face has its own zero, its vacuum level, so a change of binding energy between faces includes that of their potentials, and spectra wouldn't show it as it stands. Members can differ in their site and coverage, and their own records have the known errors."], "members": [{"member": "0", "note": "1s of O in ClMoO2, bonded to Mo, and to Ir of the surface; its sort is unchecked against measurements", "r²SCAN": 530.07, "RPBE": 530.12, "PBEsol": 530.3}, {"member": "1", "note": "1s of O in MoO2, bonded to Mo, and to Ir of the surface; its sort is unchecked against measurements", "r²SCAN": 529.48, "RPBE": 529.58, "PBEsol": 529.77}], "agreement": {"margin": 0.1, "all methods": {"on_each_member's_sign": {"agree": 2, "disagree": 0}, "on_each_pair's_order": {"agree": 1, "disagree": 0}}, "RPBE against r²SCAN": {"on_each_member's_sign": {"agree": 2, "disagree": 0}, "on_each_pair's_order": {"agree": 1, "disagree": 0}, "mean_difference": 0.075, "mean_absolute_difference_as_percent_of_the_mean_size": 0.0, "mean_absolute_difference_in_changes_between_members_as_percent_of_their_mean_size": 8.5}, "PBEsol against r²SCAN": {"on_each_member's_sign": {"agree": 2, "disagree": 0}, "on_each_pair's_order": {"agree": 1, "disagree": 0}, "mean_difference": 0.26, "mean_absolute_difference_as_percent_of_the_mean_size": 0.0, "mean_absolute_difference_in_changes_between_members_as_percent_of_their_mean_size": 10.2}}}, {"quantity": "shift from the substrate's own line, of a surface atom that the species has changed, in eV", "methods_and_checks": ["Plane-wave PAW DFT in VASP 6.6.1, as the difference of total energies with and without a core hole, corrected on a surface for the hole's periodic images. Each functional takes the same structure, which r²SCAN+rVV10 in our DFT code relaxed, mostly from a learned potential's proposal. Each element's binding energies are tied to one measured line, so the functionals' agreement on their size shows little, and it's their changes between members that test them. The runs have a frozen core, and on our test molecules r²SCAN's 2p shifts of Al, Si, P and S were on average 6 to 7% larger than all-electron PySCF's, by up to 0.6 eV, and some metals' were off by as large a share or more. A small shift whose initial- and final-state parts nearly cancel can be off by a larger one. A member with unlike atoms of an element gives the sort that its note names. Unless the quantity names an element, that atom can be of another element from one member to the next, as the one that binds comes first. Outside metals each face has its own zero, its vacuum level, so a change of binding energy between faces includes that of their potentials, and spectra wouldn't show it as it stands. Members can differ in their site and coverage, and their own records have the known errors."], "members": [{"member": "0", "note": "4f7/2 of surface Ir bonded to 9 Ir, and to O of the species; its sort is unchecked against measurements", "r²SCAN": -0.14, "RPBE": -0.14, "PBEsol": -0.13}, {"member": "1", "note": "4f7/2 of surface Ir bonded to 9 Ir, and to O of the species; its sort is unchecked against measurements", "r²SCAN": -0.09, "RPBE": -0.09, "PBEsol": -0.09}], "agreement": {"margin": 0.1, "all methods": {"on_each_member's_sign": {"agree": 1, "disagree": 0, "too_close_to_tell": 1}, "on_each_pair's_order": {"agree": 0, "disagree": 0, "too_close_to_tell": 1}}, "RPBE against r²SCAN": {"on_each_member's_sign": {"agree": 1, "disagree": 0, "too_close_to_tell": 1}, "on_each_pair's_order": {"agree": 0, "disagree": 0, "too_close_to_tell": 1}, "mean_difference": 0.0, "mean_absolute_difference_as_percent_of_the_mean_size": 0.0, "mean_absolute_difference_in_changes_between_members_as_percent_of_their_mean_size": null}, "PBEsol against r²SCAN": {"on_each_member's_sign": {"agree": 1, "disagree": 0, "too_close_to_tell": 1}, "on_each_pair's_order": {"agree": 0, "disagree": 0, "too_close_to_tell": 1}, "mean_difference": 0.005, "mean_absolute_difference_as_percent_of_the_mean_size": 4.3, "mean_absolute_difference_in_changes_between_members_as_percent_of_their_mean_size": null}}}]}